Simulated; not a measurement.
{"formula": "TlH3Cl6", "space_group": "R3m", "property": "refractive index and optical absorption", "method": {"name": "r²SCAN+rVV10 by independent particles, moved to HSE06's gap, without excitons, local fields, phonons or spin–orbit coupling", "program": "dft", "known_error": "In our tests on 54 crystals with direct gaps over 1.2 eV, it missed the refractive index measured below the gap by 3% on average, while Abbe numbers were about a quarter too high, and absorption near the edge was often only half the measured."}, "notes": ["Local fields would lower the index and the absorption most for light polarised perpendicular to its chains. If p, d or f levels of Tl form a band edge, spin–orbit coupling mixes them, which can brighten a weak or forbidden transition, though not one that parity forbids, and can shrink the spread between polarisations.", "The onsets share the error of HSE06's gap. In our tests on 150 semiconductors to which it gave 1 to 4 eV, HSE06 missed the measured gap by 0.3 eV on average, and was up to about 1 eV too narrow in ionic ones.", "Coordinates of k are in the reciprocal axes of the conventional cell.", "The remaining notes are on the crystal's structure and ground state.", "The gap of a halide in r²SCAN+rVV10 is typically 25 to 35% too narrow, by our tests."], "structure": {"cell": {"a": 15.97, "c": 3.551}, "sites": [["Tl", "3a", 0, 0, 0], ["H", "9b", 0.1682, 0.8318, 0.4777], ["Cl", "9b", 0.0704, 0.9296, 0.4992], ["Cl", "9b", 0.1958, 0.8042, 0.7696]], "relaxed_in": "r²SCAN+rVV10", "starting_structure": "a calculated one from the Alexandria database"}, "values": {"refractive_index_at_long_wavelengths": 1.7, "electronic_permittivity": 2.88, "refractive_index_at_589_nm": 1.75, "refractive_index_at_589_nm_by_polarisation": {"across c": 1.71, "along c": 1.83}, "birefringence_at_long_wavelengths": 0.118, "birefringence_at_589_nm": 0.124, "abbe_number": 16, "onset_of_direct_absorption_at_1_per_μm_eV": 3.36, "onset_above_band_gap_eV": 0.33, "onset_of_direct_absorption_at_10_per_μm_eV": 3.86, "direct_absorption_at_589_nm_per_μm": 0, "efficiency_of_an_ideal_solar_cell_0.5_μm_thick_by_direct_absorption_percent": 1.8}, "ground_state": {"method": "r²SCAN+rVV10", "program": "dft", "energy_above_hull_meV_per_atom": 81, "magnetic_order": "none"}, "notes_on_the_results": {"notes": ["Every transition is moved up by 0.94 eV, which makes the least direct gap 3.15 eV, as in HSE06. The band gap in HSE06 is 3.02 eV, and without phonons nothing is absorbed between the two.", "The transition across r²SCAN+rVV10's least direct gap, at the zone-boundary point k = (0, 1, 0.5), is forbidden or nearly so: its Kane energy 2|p|²/m is under 0.01 eV. The first transition at that point whose mean Kane energy is 1 eV or more lies 2.43 eV higher.", "Some polarisation reaches 1 per μm at 3.35 eV, and at 3.67 eV all of them do, a spread of 0.32 eV. By axis, it is first reached at 3.35 eV across c and 3.67 eV along c.", "Up to 10 eV, the mean ε₂, smoothed by 0.1 eV, has 5 peaks, of which the lowest in energy and the most prominent are 0.97 at 3.9 eV, 2.3 at 4.7 eV, 5.4 at 5.6 eV and 2.5 at 6.2 eV.", "Sunlight (AM1.5G) offers 1.7 mA/cm² above the band gap of 3.02 eV, of which a film 500 nm thick on a mirror, with no reflection at its front, absorbs 0.7 by direct transitions. With only the radiative loss of a perfect absorber with that gap, a film's efficiency would be 1.8%."]}, "run_times": {"this_property": ["HSE06 single point with band energies (10 atoms, 63 k-points, bands at 4 k-points): 13 s on 16 vCPUs (AMD EPYC).", "r²SCAN+rVV10 single point with independent-particle optics (10 atoms, 72 k-points, 36-point k-mesh for the optics, 77 bands, k·p interpolation between the k-points): 56 s on 4 vCPUs (Intel Xeon).", "r²SCAN+rVV10 single point with independent-particle optics (10 atoms, 72 k-points, 1 k-point for the optics, 19 empty bands): 45 s on 4 vCPUs (Intel Xeon).", "Together these used 10 vCPU-minutes."]}}